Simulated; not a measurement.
{"formula": "LaAuAl3", "space_group": "I4mm", "property": "phonon-limited electrical resistivity", "method": {"name": "Harmonic phonons and their coupling to the electrons by linear response in r²SCAN, without spin–orbit coupling, and then the Boltzmann equation, whose result our own script scales to the converged plasma energy", "program": "dft", "known_error": "In our tests it gave 0.35 to 1.6 times the measured resistivities of 37 compounds, and typically 0.85 times."}, "notes": ["The mesh of phonons stands for a supercell 12 Å wide. The electrons' smearing of 0.4 eV, with which the phonons were calculated, can hide a weak charge-density wave. For the sums over the Fermi surface, the phonons and their coupling were interpolated onto a much denser mesh.", "The resistivity that is given without an axis is the inverse of the conductivity's mean over directions, the mean free path is a mean too, and the plasma energy a root mean square.", "Spin–orbit coupling is left out, which may matter with Au.", "In our tests on 20 superconductors, λ in r²SCAN was typically 1.5 times the value inferred from experiment."], "values": {"resistivity_300K_microohm_cm": 15, "resistivity_by_axis_300K_microohm_cm": {"a": 14, "c": 16}, "resistivity_rise_300K_percent_per_K": 0.37, "resistivity_77K_microohm_cm": 2.2, "resistivity_of_8nm_wire_along_best_of_three_axes_300K_microohm_cm": 37, "current_weighted_mean_free_path_300K_nm": 17, "drude_lifetime_300K_fs": 19, "electronic_thermal_conductivity_by_wiedemann_franz_300K_W_per_m_K": 50, "plasma_energy_eV": 4.2, "plasma_energy_by_axis_eV": {"a": 4.3, "c": 4.0}, "root_mean_square_fermi_speed_1e6_m_per_s": 0.76, "states_of_both_spins_at_fermi_level_per_eV_per_atom": 0.24, "electron_phonon_coupling_lambda": 0.22, "transport_electron_phonon_coupling": 0.22, "phonon_energy_below_which_half_of_the_transport_coupling_lies_meV": 14, "phonon_energy_below_which_half_of_the_resistivity_at_77K_lies_meV": 11}, "structure": {"cell": {"a": 4.367, "c": 10.931}, "sites": [["La", "2a", 0, 0, 0], ["Au", "2a", 0, 0, 0.3607], ["Al", "2a", 0, 0, 0.5903], ["Al", "4b", 0, 0.5, 0.2386]], "relaxed_in": "r²SCAN", "starting_structure": "a calculated one from the Materials Project"}, "ground_state": {"method": "r²SCAN", "program": "dft", "energy_above_hull_meV_per_atom": 0, "magnetic_order": "none"}, "notes_on_the_results": {"notes": ["In μΩ cm, the resistivity is 1207 times the transport coupling, λ_tr, over the square of the plasma energy in eV, times 0.94 for how fully 300 K excites the phonons, and times 0.99 for the rest: the current favours the states that scatter least, and the bands change within kT of the Fermi level. The rise with temperature and the value at 77 K are by Ziman's formula, which at 77 K lay 10 to 80% above the full Boltzmann equation in our tests.", "The wire is a square one along c, the best of three directions at right angles, whose walls scatter every electron diffusely. Wires in other directions may differ: in our two tests on cubic metals, they gave up to 7% more in NiAl, and about twice as much in ReO₃.", "The mean free path isn't scaled to the converged plasma energy, and its convergence with the mesh for the Fermi surface wasn't checked. With an eighth of the points on the mesh for the Fermi surface, the resistivity comes out 2% higher, and changes by up to 2% along single directions, and the wire's differs by 4%. The full mesh's density of states is within 3% of the converged one. The phonons' own mesh wasn't refined. At q = (0.5, 0, 0.5) in the reciprocal axes of the cell that is given, where a distortion would double the primitive cell, the phonons are merely interpolated, so an instability there could be missed."]}, "run_times": {"this_property": ["r²SCAN single point, 2 runs (5 atoms): 4 s (128 k-points) and 7 s (864 k-points) on 4 vCPUs.", "r²SCAN relaxation (5 atoms, 400 k-points, 2 steps): 6 s on 4 vCPUs (AMD EPYC 9R45).", "r²SCAN DFPT electron–phonon coupling with its ground state, Boltzmann resistivity and Eliashberg equations (5 atoms, 432 k-points, 16-point q-mesh, 8,192-point fine k- and q-mesh): 59 min on 16 vCPUs (Intel Xeon).", "Together these used 16 vCPU-hours."]}}